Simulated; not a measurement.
{"formula": "Ca5Si2O8(SO4)", "space_group": "Pnma", "property": "Bader charges", "method": {"name": "r²SCAN, with Bader's analysis of the density", "program": "our DFT code", "known_error": "In our tests on over 100 crystals, our DFT code's and VASP's mean charges of an element differed by 0.01 e in the median, and by about 0.3 e at most, in perchlorates, where our DFT code's match a calculation with all the electrons."}, "notes": ["Sites are numbered by element in the order of the structure's list, and are given only where an element's atoms differ by 0.05 e or more.", "A Bader charge is not an oxidation state: in a salt it's usually smaller, and in an alloy it also counts how the atoms share the space.", "Our own script averages the atoms' charges, and gives any maximum of the density on a bond between two like atoms of a non-metal or metalloid to those atoms.", "The remaining notes are on the crystal's structure and ground state.", "The gap in r²SCAN is typically 20 to 30% too narrow, by our tests."], "values": {"mean_charges_e": {"Ca": 1.63, "Si": 3.3, "S": 4.09, "O": -1.57}, "charges_of_unlike_sites_e": {"O1": -1.45, "O2": -1.46, "O3": -1.63, "O4": -1.47, "O5": -1.63, "O6": -1.62, "O7": -1.62}, "mean_basin_volumes_Å3": {"Ca": 12.1, "Si": 2.8, "S": 3.5, "O": 16.2}}, "structure": {"cell": {"a": 6.834, "b": 15.364, "c": 10.167}, "sites": [["Ca", "4c", 0.0482, 0.25, 0.1896], ["Ca", "8d", 0.1366, 0.5867, 0.5678], ["Ca", "8d", 0.144, 0.5963, 0.1589], ["Si", "8d", 0.1534, 0.5747, 0.8668], ["S", "4c", 0.0183, 0.25, 0.587], ["O", "4c", 0.2334, 0.25, 0.6015], ["O", "4c", 0.4556, 0.25, 0.0528], ["O", "8d", 0.0322, 0.1098, 0.0451], ["O", "8d", 0.0625, 0.6704, 0.3516], ["O", "8d", 0.1112, 0.0085, 0.7695], ["O", "8d", 0.1812, 0.0503, 0.4764], ["O", "8d", 0.2144, 0.6543, 0.7691]], "relaxed_in": "r²SCAN", "starting_structure": "a measured one from the Crystallography Open Database"}, "ground_state": {"method": "r²SCAN", "program": "our DFT code", "energy_above_hull_meV_per_atom": 2, "magnetic_order": "none"}, "run_times": {"this_property": ["Our DFT code, r²SCAN single point with Bader charges (80 atoms, 36 k-points): 61 s on 16 vCPUs (AMD EPYC)."]}}